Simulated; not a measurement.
{"material": "I4/mcm Mo₅Si₃(110) on Fm-3m Ni(110)", "family": "joints between two conductors", "design": {"substrate": "Ni", "film": "Mo5Si3", "fit": 1}, "method": "One abrupt interface between two stoichiometric slabs in vacuum, at 0 K, with the film strained to the substrate. Each crystal was relaxed beforehand in r²SCAN+rVV10 in VASP. The learned potential PET-MAD ranked its faces and endings, and with D3 chose the arrangement, and but for a ferromagnet set the film's thinning and inner displacements and each slab's far face, which DFT holds as they are. r²SCAN+rVV10 in our DFT code (PAW, 480 eV, dipole correction) relaxed up to 6 Å on each side of the interface, and the same atoms of each slab alone, for up to three pairs of endings. The values are those of the pair with the highest work of separation less what its two cuts cost in the potential.", "check_against_measurements": {"summary": "The works were compared with published values for 30 pairs. The 6 pairs of solid elements, whose values rest on estimated surface energies, were 0.27 J/m² off (root mean square), but the 24 of a metal on a carbide, nitride or boride, mostly measured as liquid drops and then raised by 28% (the median by which the solid metals' calculated surface energies exceed their liquids' measured surface tensions), were 1.3 J/m² too high on average, and their differences hardly beat predicting none (1.15 against 1.26 J/m²). The work functions of 41 faces, nearly all of elements, were 0.31 eV off, and 0.11 eV too low on average. Works between other compounds, and the distance, are unchecked. About a fifth of the library was added after this comparison: most of its magnets, ordered alloys and semimetals, every crystal of over 24 atoms, and those with Pr, Nd or a noble gas.", "properties": {"work of separation": {"bar": "missed, with an error in a change of 1.18 J/m², against a bar of 0.45 and 1.44 for predicting no change", "least_change_taken_as_resolved": "1.45 J/m²"}, "contact potential": {"bar": "missed, with an error in a change of 0.41 eV, against a bar of 0.30 and 0.82 for predicting no change", "least_change_taken_as_resolved": "0.45 eV"}}}, "known_limit": "Where a line on other endings gives only their values, their warnings weren't printed. Such an ending may have a field, charge in its bands, next to no gap or rearranged atoms, as about half of those in a test of junctions did.", "warnings": ["Nothing tests whether the two crystals would react, or whether this interface could be grown. Other faces, endings or oxygen contents can give very different values."], "substrate": {"formula": "Ni", "space_group": "Fm-3m", "lattice_lengths_A": [3.469, 3.469, 3.469], "face": "(110)", "cells_in_the_ending": 1, "outer_planes_before_relaxing": "Ni, Ni at 1.2 Å, Ni at 2.5 Å", "bare_work_function_eV": 4.33}, "film": {"formula": "Mo5Si3", "space_group": "I4/mcm", "lattice_lengths_A": [9.634, 9.634, 4.892], "face": "(110)", "cells_in_the_ending": 1, "outer_planes_before_relaxing": "Mo₂Si, Mo₂ at 1.0 Å, Mo₂Si₂ at 2.4 Å", "bare_work_function_eV": 4.5}, "fit": "1 cell of Mo₅Si₃(110) on 4 of Ni(110), with [001] along [1-10], in 34.0 Å² and 72 atoms; the film is strained by +1.8% and +0.3% in the plane and −0.7% along its normal", "values": {"work_of_separation_J_per_m2": 5.07, "shortest_distance_across_A": 2.19, "contact_potential_eV": 0.17}, "standard_errors": {}, "definitions": {"work_of_separation_J_per_m2": "The energy to part the interface into two relaxed slabs, with the film still strained.", "shortest_distance_across_A": "The shortest distance between an atom of the substrate and one of the film.", "contact_potential_eV": "The film's work function less the substrate's, on the bare faces that join."}, "search": ["the learned potential PET-MAD, with D3's dispersion, relaxed 30 placings of 3 pairs of endings, and has a work of separation of 5.51 J/m² for this one", "Mo₅Si₃ ends, before relaxing and in one cell of its face, in Mo₂Si, Mo₂ at 1.0 Å, Mo₂Si₂ at 2.4 Å", "in the search, ferromagnetic Ni kept its bulk's structure throughout"], "other_endings": ["in the same DFT with Mo₅Si₃ ending in Si₂, Mo₂Si at 1.0 Å, Mo₂ at 2.0 Å, which ranks 0.40 J/m² behind: contact potential +0.58 eV and work of separation 4.68 J/m²", "in the same DFT with Mo₅Si₃ ending in Si, Mo₂Si at 1.0 Å, Mo₂ at 2.0 Å, which ranks 1.03 J/m² behind: contact potential +0.54 eV and work of separation 4.16 J/m²"], "bonding": "shortest distance across 2.19 Å (Si–Ni, the film's atom first); contacts within 1.17 times their covalent radii and 0.7 Å of both atoms' shortest: Si–Ni 5.9 per nm² at 2.19 Å, Mo–Ni 41.1 per nm² at 2.55–2.69 Å", "structure": {"cell_A": [[-4.906, 0.0, 0.0], [-2.453, -6.938, 0.0], [0.0, 0.0, 38.4]], "symbols": "Ni Ni Ni Ni Ni Ni Ni Ni Ni Ni Ni Ni Ni Ni Ni Ni Ni Ni Ni Ni Ni Ni Ni Ni Ni Ni Ni Ni Ni Ni Ni Ni Ni Ni Ni Ni Ni Ni Ni Ni Si Si Mo Mo Si Mo Mo Mo Mo Si Si Mo Mo Si Mo Mo Si Si Mo Mo Si Mo Mo Mo Mo Si Si Mo Mo Si Mo Mo", "substrate_atoms": 40, "positions_from_the_learned_potential_A": [[-3.68, -1.73, 6.74], [-4.91, -3.47, 7.97], [-3.68, -1.73, 9.19], [-4.91, -0.0, 10.42], [-3.68, -1.73, 11.65], [-4.91, -3.47, 12.87], [-3.68, -1.73, 14.1], [-4.91, -3.47, 15.33], [-3.68, -1.73, 16.55], [-4.91, -3.47, 17.78], [-1.23, -1.73, 6.74], [-2.45, -3.47, 7.97], [-1.23, -1.73, 9.19], [-2.45, -0.0, 10.42], [-1.23, -1.73, 11.65], [-2.45, -3.47, 12.87], [-1.23, -1.73, 14.1], [-2.45, -3.47, 15.33], [-1.23, -1.73, 16.55], [-2.45, -3.47, 17.78], [-3.68, -5.2, 6.74], [-2.45, 0.0, 7.97], [-3.68, -5.2, 9.19], [-4.91, -3.47, 10.42], [-3.68, -5.2, 11.65], [-2.45, 0.0, 12.87], [-3.68, -5.2, 14.1], [-2.45, 0.0, 15.33], [-3.68, -5.2, 16.55], [-2.45, 0.0, 17.78], [-6.13, -5.2, 6.74], [0.0, 0.0, 7.97], [-6.13, -5.2, 9.19], [-2.45, -3.47, 10.42], [-6.13, -5.2, 11.65], [0.0, 0.0, 12.87], [-6.13, -5.2, 14.1], [0.0, 0.0, 15.33], [-6.13, -5.2, 16.55], [0.0, 0.0, 17.78], [-4.91, -3.48, 31.66], [-2.46, -3.49, 31.65], [-1.23, -1.38, 30.65], [-3.68, -5.59, 30.65], [-3.68, -0.02, 30.65], [-6.13, -4.55, 29.67], [-3.69, -2.42, 29.67], [-2.46, -0.02, 28.29], [-4.91, -0.02, 28.29], [-1.23, -2.36, 28.31], [-3.68, -4.62, 28.3], [-3.68, -2.46, 26.95], [-6.13, -4.52, 26.96], [-3.68, -0.02, 26.04], [-3.68, -5.57, 25.92], [-1.23, -1.4, 25.93], [-2.46, -3.49, 24.93], [-4.91, -3.49, 24.93], [-3.68, -1.42, 23.95], [-6.13, -5.56, 23.96], [-1.23, -0.02, 23.86], [-3.68, -4.52, 22.87], [-1.23, -2.46, 22.87], [-4.89, -0.02, 21.63], [-2.47, -0.02, 21.63], [-3.68, -2.36, 21.58], [-6.13, -4.61, 21.58], [-1.23, -2.5, 20.15], [-3.68, -4.48, 20.14], [-1.23, -0.03, 19.5], [-6.13, -5.34, 19.2], [-3.68, -1.61, 19.2]], "relaxed_positions_A": [[-3.68, -1.73, 6.74], [-4.91, -3.47, 7.97], [-3.68, -1.73, 9.19], [-4.91, 0.0, 10.42], [-3.68, -1.73, 11.65], [-4.91, -3.47, 12.88], [-3.68, -1.74, 14.09], [-4.91, -3.47, 15.35], [-3.68, -1.82, 16.58], [-4.91, -3.48, 17.98], [-1.23, -1.73, 6.74], [-2.45, -3.47, 7.97], [-1.23, -1.73, 9.19], [-2.45, 0.0, 10.42], [-1.23, -1.73, 11.65], [-2.45, -3.47, 12.88], [-1.23, -1.74, 14.1], [-2.45, -3.47, 15.35], [-1.23, -1.81, 16.59], [-2.45, -3.48, 17.99], [-3.68, -5.2, 6.74], [-2.45, 0.0, 7.97], [-3.68, -5.2, 9.19], [-4.91, -3.47, 10.42], [-3.68, -5.2, 11.65], [-2.45, -0.0, 12.86], [-3.68, -5.2, 14.1], [-2.45, -0.0, 15.27], [-3.68, -5.13, 16.59], [-2.48, -0.0, 17.56], [-6.13, -5.2, 6.74], [0.0, 0.0, 7.97], [-6.13, -5.2, 9.19], [-2.45, -3.47, 10.42], [-6.13, -5.2, 11.65], [0.0, 0.0, 12.86], [-6.13, -5.2, 14.09], [-0.0, -0.0, 15.27], [-6.13, -5.13, 16.58], [0.02, 0.0, 17.56], [-4.91, -3.48, 31.67], [-2.46, -3.48, 31.66], [-1.23, -1.38, 30.66], [-3.68, -5.59, 30.66], [-3.68, -0.02, 30.66], [-6.13, -4.55, 29.68], [-3.68, -2.42, 29.68], [-2.46, -0.02, 28.3], [-4.91, -0.02, 28.3], [-1.23, -2.35, 28.32], [-3.68, -4.62, 28.32], [-3.68, -2.46, 26.97], [-6.13, -4.51, 26.97], [-3.68, -0.02, 26.05], [-3.68, -5.57, 25.93], [-1.23, -1.4, 25.94], [-2.45, -3.49, 24.94], [-4.91, -3.49, 24.94], [-3.69, -1.41, 23.94], [-6.12, -5.56, 23.94], [-1.23, -0.02, 23.85], [-3.68, -4.51, 22.88], [-1.22, -2.46, 22.89], [-4.9, -0.01, 21.59], [-2.46, -0.02, 21.59], [-3.68, -2.35, 21.58], [-6.13, -4.62, 21.58], [-1.22, -2.5, 20.17], [-3.69, -4.47, 20.17], [-1.23, -0.03, 19.36], [-6.12, -5.43, 19.23], [-3.7, -1.53, 19.23]], "largest_force_eV_per_A": 0.056}, "run_times": ["structure search with the learned potential PET-MAD and D3 (72 atoms): 140 s on 16 vCPUs (AMD EPYC).", "r²SCAN+rVV10 relaxation of a slab in our DFT code, 7 runs (32 to 72 atoms): 32 to 1,392 s each on 16 vCPUs (AMD EPYC, Intel Xeon).", "r²SCAN+rVV10 single point of a slab in our DFT code, 3 runs (72 atoms): 672 to 1,205 s each on 60 vCPUs (AMD EPYC).", "r²SCAN+rVV10 single point of a slab in our DFT code, 4 runs (32 to 40 atoms): 25 to 376 s each on 16 vCPUs (AMD EPYC, Intel Xeon)."]}